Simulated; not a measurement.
{"property": "core-level binding energies and their shifts (XPS)", "surface": "hydroxylated anatase TiO₂(001), with 4.7 terminal OH per nm²", "species": "NH3 (ammonia), after a reaction on the surface. It has become NH4 (with H from the slab, with no bond to the surface). Within the slab 1 O–H bond opened.", "structure_from": "r²SCAN+rVV10 in our DFT code relaxed it, after a search with a learned potential. That search was for the whole adsorbate and met this product on the way, so other products may lie lower, and the barrier to it wasn't calculated. In that functional it lies at -0.97 eV from the clean slab and the free adsorbate.", "series": ["Core levels of the products of the adsorption of the hydrides of C, N, O and F on hydroxylated anatase TiO₂(001), with 4.7 terminal OH per nm², changing the element", "Core levels of the products of the adsorption of ammonia and the methylamines on hydroxylated anatase TiO₂(001), with 4.7 terminal OH per nm², changing the number of methyl groups", "Core levels of the products of the adsorption of ammonia and the primary amines, RNH2, on hydroxylated anatase TiO₂(001), with 4.7 terminal OH per nm², changing the group R", "Core levels of the products of the adsorption of NHx on hydroxylated anatase TiO₂(001), with 4.7 terminal OH per nm², changing the number of H", "Core levels of the products of the adsorption of NH3 on hydroxylated crystalline oxides, changing the oxide", "Core levels of the products of the adsorption of NH3 on anatase TiO₂(001), changing how the surface is ended"], "slab": "The slab was cut from the bulk crystal, with 4 trilayers, of which the lowest 2 are held. Split water has opened every third row of its Ti–O–Ti bridges, at places that were sought with the learned potential PET-MAD and ranked in r²SCAN+rVV10. Its back has the same ending, which is held too. Here its cell has 15 H, 78 O, 36 Ti and N in all, on 1.28 nm², which makes 0.78 of the added species per nm². The spacing of the opened rows is this cell's, and the slab leaves out the real clean face's reconstruction. One OH in six gives no hydrogen bond.", "definition": "A binding energy is the energy that takes one electron out of that atom's core shell, with the other electrons relaxed and the nuclei held, as in the main line of an X-ray photoelectron spectrum (XPS). It counts from the clean face's vacuum level, with the substrate's own lines held where they are on the clean face, as spectra are aligned in practice. A measured spectrum counts from the sample's Fermi level, and so lies several eV lower, so it's the distances between the lines here, the substrate's included, that compare with one. A shift is this line less the other, so that a positive one is a higher binding energy. Its initial-state part is the change in the depth of the shell's Kohn–Sham level without a hole, and its final-state part is the rest, which is negative where the hole is better screened. Satellites, multiplets and vibrations are left out.", "method": "Plane-wave PAW DFT in VASP 6.6.1, in r²SCAN, HSE06 and PBEsol, all on that one structure, with a cutoff of 450 eV, real-space projectors, Gaussian smearing of 0.05 eV, a shifted 2×2 mesh, and the Coulomb kernel cut off across the vacuum. The PAW files are H, O, Ti_sv and N_GW. Each energy is the difference of two self-consistent total energies, with and without the hole (ΔSCF). The hole is spherical and has no spin, and the rest of the core is frozen. The runs have no spin. The electron leaves the slab. Our own classical correction turns the thin slab, with a hole in every cell, into a thick solid with one hole. It treats the hole as a charge in a layered dielectric (after Komsa and Pasquarello, Phys. Rev. Lett. 110, 095505, 2013), whose permittivity is the slab's own answer to a field in r²SCAN. With a hole the bands' fillings are held, with few or no empty bands, so VASP's warnings of too few bands and of their order are expected. The energy is minimised until a step gains under 3 meV, or for at most 16 steps (twice, if those still gain over 30), in PBEsol from the ground state's orbitals, and then in each other functional from the last one's. That aims at the state which grows out of the ground state, though where the hole pulls an empty level down, electrons can drift into it. HSE06 took one point of that mesh, plus r²SCAN's change from there to the whole mesh. Charges are Bader's, from critic2, and count the hole's own. They're only a rough guide to a shift, since a hole makes its atom's basin swell, and the border between two atoms of one element moves easily. So a species' gain of Bader electrons overstates what the hole draws from the slab, most of all where its atom is bonded to the surface. A bond here is a distance within about 0.4 Å of the sum of two covalent radii.", "scale": "The calculation gives only differences, so each functional is made to match one measured line of each element, which no shift depends on: N 1s at 405.52 eV in NH3 gas (as given by Jana and Herbert, 2023); O 1s at 539.9 eV in H2O gas (as given by Ozaki et al., 2016); Ti 2p3/2 at 453.8 eV from the Fermi level in titanium (as given by the X-Ray Data Booklet), with HSE06 made to match r²SCAN on TiCl4 gas instead. ", "known_errors": "Our lab check was on OH, water and small molecules on oxides, half of them on TiO₂. r²SCAN missed 14 measured shifts between two lines of one element in one sample by 0.30 eV on average, or 11% of their mean size (HSE06 by 0.31 eV and PBEsol by 0.29 eV), and by 1.1 at most, and had the right sign in 14 of the 14 of 0.2 eV or more. It missed 4 distances between lines of unlike elements by 0.34 eV on average, or 0.16% (HSE06 by 0.26 eV and PBEsol by 0.53 eV), and by 0.5 at most. That met our own marks. The scale of Ti is set in a metallic crystal, and carries over to other materials less well. On such scales r²SCAN's binding energies of gases were off from measurements by -0.1 to +0.1 eV for Sn, -1.2 to -0.3 eV for Ti, -1.1 to -0.3 eV for Cr, +0.3 to +0.4 eV for Fe and +0.2 to +0.9 eV for Co (at most 0.3%), and no other element was tested. A distance between such a line and another element's has that error too, and shifts between like compounds should be surer. On the molecules by which we chose the PAW files, r²SCAN's shifts differed on average from those of all-electron PySCF, whose whole core relaxes, by 0.04 eV for N (1%; 8 molecules; 0.02 eV in the final-state part alone), 0.03 eV for O (2%; 8 molecules; 0.05 eV in the final-state part alone) and 0.09 eV for Ti (3%; 3 molecules; 0.10 eV in the final-state part alone). In tests on a few insulators and semiconductors, a line moved by 0.03 eV on average and 0.16 at most with the holes twice as far apart, at the same coverage (21 holes, in PBEsol); by 0.03 eV on average and 0.10 at most with a thicker slab (9 holes, in PBEsol); by 0.01 eV on average and 0.08 at most with a finer k-mesh (15 holes, in PBEsol); by 0.03 eV on average and 0.13 at most with a cutoff of 600 eV and exact projectors (9 holes, in r²SCAN). Between our thin slabs of one compound, the distance of the substrate's own lines from each other varies by up to about 0.4 eV (0.7 in SrTiO₃). No shift of a surface species from a free molecule was checked against measurements, and such a one also has the error of the face's vacuum level. The lines are for this coverage, and include the field of the species in the other cells. In three PBEsol tests outside metals, a quarter of the coverage moved a line by 0.14 to 0.37 eV, or 14 to 27% of the species' change to the vacuum level. A line also depends on its structure: bonds 0.02 Å shorter moved one molecule's Hf 4f by 0.22 eV.", "substrate": {"about": "Its own lines are of a hole on one atom near the clean slab's middle, which is only 5 Å under its outermost atoms, moved by their initial-state shifts to the mean of that element's atoms there.", "binding_energy_eV": {"Ti 2p3/2": {"r²SCAN": 463.5, "HSE06": 463.84, "PBEsol": 463.03}, "O 1s": {"r²SCAN": 535.65, "HSE06": 535.76, "PBEsol": 535.69}}, "standard_deviation_of_those_atoms'_levels_in_r²SCAN_eV": {"Ti": 0.06, "O": 0.12}, "electronic_permittivity_in_the_slab's_middle_in_r²SCAN": 5.7, "change_of_the_vacuum_level_from_the_clean_face's_in_r²SCAN_eV": -0.91}, "lines": [{"line": "N 1s", "atom": "N1", "which_is": "N in NH4 (which has no bond to the surface), bonded to 4 H", "atoms_like_it_with_itself": 1, "bond_lengths_ang": {"H": [1.01, 1.02, 1.05, 1.07]}, "hydrogen_bonds": ["donated to O, 1.60 Å from the H", "donated to O, 1.64 Å from the H", "donated to O, 2.19 Å from the H"], "height_over_the_clean_face's_outermost_heavy_atom_ang": 1.4, "binding_energy_eV": {"r²SCAN": 407.49, "HSE06": 407.56, "PBEsol": 407.33}, "shifts": [{"from": "free NH3's N bonded to 3 H", "eV": {"r²SCAN": 1.97, "HSE06": 2.04, "PBEsol": 1.81}, "initial-state_part_in_r²SCAN_eV": 3.77, "final-state_part_in_r²SCAN_eV": -1.8}], "in_r²SCAN": {"bader_charge_without_and_with_the_hole_e": [-1.3, -1.35], "species'_gain_of_bader_electrons_with_the_hole": 0.21, "correction_for_the_hole's_images_already_included_eV": 2.75}}, {"line": "O 1s", "atom": "O2", "which_is": "surface O bonded to Ti", "atoms_like_it_with_itself": 1, "bond_lengths_ang": {"Ti": [1.72]}, "hydrogen_bonds": ["accepted from O, 1.57 Å from the H", "accepted from O, 2.07 Å from the H", "accepted from N, 1.60 Å from the H"], "height_over_the_clean_face's_outermost_heavy_atom_ang": -0.2, "binding_energy_eV": {"r²SCAN": 535.31, "HSE06": 535.31, "PBEsol": 535.45}, "shifts": [{"from": "the substrate's own line", "eV": {"r²SCAN": -0.34, "HSE06": -0.45, "PBEsol": -0.24}, "initial-state_part_in_r²SCAN_eV": -0.7, "final-state_part_in_r²SCAN_eV": 0.36}], "in_r²SCAN": {"bader_charge_without_and_with_the_hole_e": [-1.11, -0.7], "correction_for_the_hole's_images_already_included_eV": 2.39}}], "agreement_of_the_functionals": {"shifts_whose_sign_they_agree_on": 2, "shifts_whose_sign_they_disagree_on": 0, "their_mean_span": "0.22 eV, or 19% of the shifts' mean size"}, "clean_face's_top_atoms'_binding_energies_in_r²SCAN_eV": ["O bonded to H and Ti, 0.1 Å deep: 536.17", "O bonded to H and Ti, 0.1 Å deep: 536.97", "O bonded to 2 Ti, 0.9 Å deep: 535.73", "O bonded to 3 Ti, 1.9 Å deep: 535.79", "O bonded to 3 Ti, 3.5 Å deep: 535.63"], "structure": {"about": "In Å, with z along the outward normal. The atoms with lines are numbered, and the rest of the species and the slab's nearest atoms follow.", "cell_ang": [[11.325, 0.0, 0.0], [0.0, 11.325, 0.0], [0.0, 0.0, 24.0]], "atoms": ["N1 0.00 0.00 0.00", "O2 1.92 -0.68 -1.65", "H 0.82 -0.44 -0.52", "H -0.88 -0.31 -0.49", "H -0.01 -0.24 0.98", "H 0.12 1.01 -0.13", "H 1.86 0.88 -1.60", "O -2.13 -0.63 -1.51", "Ti 1.65 -1.77 -2.95", "H -2.37 0.35 -1.57", "H 3.98 -0.56 -1.46", "O 1.61 1.85 -1.49", "O 3.51 -1.78 -3.53", "O 1.57 -3.47 -2.25", "O -0.27 -1.53 -3.41", "O -2.59 1.87 -1.57", "O 4.94 -0.57 -1.66", "Ti -2.17 -1.70 -2.97", "O 1.61 -1.24 -4.96", "H -3.55 1.92 -1.35"]}, "run_times": ["the ground state of a slab in VASP, in PBEsol and then r²SCAN, with its answer to a field (130 atoms): 1,267 s on 16 vCPUs (Intel Xeon).", "the ground state of a slab in VASP, in PBEsol and then r²SCAN and then HSE06 (130 atoms): 2,990 s on 16 vCPUs (AMD EPYC).", "a core hole of a slab in VASP, in PBEsol and then r²SCAN, 2 runs (130 atoms): 571 to 650 s each on 16 vCPUs (AMD EPYC).", "a core hole of a slab in VASP, in PBEsol and then r²SCAN and then HSE06, 2 runs (130 atoms): 2,027 to 2,335 s each on 16 vCPUs (AMD EPYC, Intel Xeon)."]}